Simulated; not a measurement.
{"formula": "CsAlP2Se2S5", "space_group": "C2", "property": "Bader charges", "method": {"name": "r²SCAN+rVV10, with Bader's analysis of the density", "program": "our DFT code", "known_error": "In our tests on over 100 crystals, our DFT code's and VASP's mean charges of an element differed by 0.01 e in the median, and by about 0.3 e at most, in perchlorates, where our DFT code's match a calculation with all the electrons."}, "notes": ["Sites are numbered by element in the order of the structure's list, and are given only where an element's atoms differ by 0.05 e or more.", "A Bader charge is not an oxidation state: in a salt it's usually smaller, and in an alloy it also counts how the atoms share the space.", "Our own script averages the atoms' charges, and gives any maximum of the density on a bond between two like atoms of a non-metal or metalloid to those atoms.", "The remaining notes are on the crystal's structure and ground state.", "The gap in r²SCAN+rVV10 is typically 20 to 30% too narrow, by our tests."], "values": {"mean_charges_e": {"Cs": 0.85, "Al": 2.33, "P": 1.26, "Se": -0.64, "S": -0.88}, "charges_of_unlike_sites_e": {"S1": -0.61, "S2": -0.96, "S3": -0.95}, "mean_basin_volumes_Å3": {"Cs": 37.8, "Al": 5.0, "P": 11.6, "Se": 34.9, "S": 30.2}}, "structure": {"cell": {"a": 8.661, "b": 9.902, "c": 6.72, "beta": 95.25}, "sites": [["Cs", "2a", 0, 0, 0], ["Al", "2b", 0, 0.5942, 0.5], ["P", "4c", 0.199, 0.2373, 0.5729], ["Se", "4c", 0.1327, 0.415, 0.7343], ["S", "2b", 0, 0.1106, 0.5], ["S", "4c", 0.1685, 0.6146, 0.2385], ["S", "4c", 0.1791, 0.76, 0.6672]], "relaxed_in": "r²SCAN+rVV10", "starting_structure": "a calculated one from the Open Quantum Materials Database"}, "ground_state": {"method": "r²SCAN+rVV10", "program": "our DFT code", "energy_above_hull_meV_per_atom": 7, "magnetic_order": "none"}, "run_times": {"this_property": ["Our DFT code, r²SCAN+rVV10 single point with Bader charges (11 atoms, 150 k-points): 18 s on 16 vCPUs (Intel Xeon)."]}}